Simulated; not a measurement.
{"formula": "Li4CrNbW2O12", "space_group": "P1", "property": "altermagnetism and spin splitting", "method": {"name": "r²SCAN+U (U = 1 eV on Cr and 3 eV on W)", "program": "dft", "known_error": "Its classing of a given order agreed with a second analysis for all 137 antiferromagnets in our tests, so it is as sure as the calculated order and structure."}, "notes": ["The values leave out spin–orbit coupling.", "The remaining notes are on the crystal's structure and ground state.", "In our tests on oxides, the gap in r²SCAN with a U missed measured ones by 0.5 eV on average, and was about as often too wide as too narrow.", "r²SCAN+U can choose the wrong magnetic order, or give one to a crystal that really has none."], "structure": {"cell": {"a": 5.072, "b": 5.401, "c": 7.407, "alpha": 94.66, "beta": 90.03, "gamma": 90.26}, "sites": [["Li", "1a", 0, 0, 0], ["Li", "1a", 0.0079, -0.009, 0.4712], ["Li", "1a", 0.4985, 0.5322, 0.994], ["Li", "1a", 0.5053, 0.6504, 0.3998], ["Cr", "1a", 0.0044, 0.5917, 0.1905], ["Nb", "1a", 0.5049, 0.0666, 0.7119], ["W", "1a", 0.5131, 0.1026, 0.2098], ["W", "1a", 0.9963, 0.5601, 0.6902], ["O", "1a", 0.1202, 0.6039, 0.9289], ["O", "1a", 0.1801, 0.2804, 0.6241], ["O", "1a", 0.2072, 0.9051, 0.2481], ["O", "1a", 0.3085, 0.7833, 0.6231], ["O", "1a", 0.3218, 0.4011, 0.2429], ["O", "1a", 0.371, 0.0994, 0.9455], ["O", "1a", 0.6313, 0.0958, 0.4444], ["O", "1a", 0.6848, 0.4164, 0.7546], ["O", "1a", 0.6939, 0.7988, 0.134], ["O", "1a", 0.8011, 0.2832, 0.1267], ["O", "1a", 0.8234, 0.9094, 0.7531], ["O", "1a", 0.8867, 0.6125, 0.4502]], "relaxed_in": "r²SCAN+U (U = 1 eV on Cr and 3 eV on W)", "starting_structure": "a calculated one from the Alexandria database"}, "values": {"is_altermagnet": false, "largest_spin_moment_within_a_sphere_μB": 2.39}, "ground_state": {"method": "r²SCAN+U", "program": "dft", "energy_above_hull_meV_per_atom": 27, "magnetic_order": "antiferromagnetic"}, "notes_on_the_results": {"notes": ["In the calculated order, spins are opposed in all of the Cr–Cr pairs at 5.07 Å and in all at 5.40 Å. The real crystal's pattern can be another.", "It isn't an altermagnet, since a translation takes one spin's atoms to the other's, which makes the two spins' bands the same at every k-point. None of the orders that were searched is one."]}}